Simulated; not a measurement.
{"formula": "TiFeIrAl", "space_group": "F-43m", "property": "point defect", "of": {"defect": "interstitial H"}, "method": {"name": "r²SCAN supercell at one k-point, searched from several starting structures in PBEsol, corrected for its size, and set against HSE06's band edges", "program": "VASP 6.6.1, with our DFT code for the band edges and the permittivity, and pydefect 0.10.1 for the correction", "known_error": "Hydrogen's levels were 0.07 eV from measured ones on average in eight semiconductors; formation energies were 0.5 eV off for Schottky and Frenkel pairs, nearly all in halides, and a like calculation of neutral oxygen vacancies was 0.8 eV off."}, "notes": ["This method can miss carriers that trap themselves on low-spin Co in its oxides, so it may miss one on Fe and Ir here, and a shallow level may in truth be deep.", "H₂ is taken as no richer than at 1000 K and 1 bar, and all else is at 0 K.", "Only its likeliest places were calculated, so a lower one may have been missed. Only the nearest neighbours are listed, so longer bonds may be left out. HSE06 may make the gap of a non-magnetic compound of Fe far too wide, as it does pyrite's by over 1 eV, so levels may lie nearer one edge or both than is given. The edges' error also passes into the formation energies of charged states, and of those with a shallow or localised carrier.", "The remaining notes are on the crystal's structure and ground state.", "In an intermetallic compound, boride, carbide or silicide of a transition metal, the gap in r²SCAN can be too wide as well as too narrow."], "values": {"host_band_gap_eV": 1.62, "stable_charges": [1, 0], "transition_levels": [{"charges": "+1/0", "above_valence_band_eV": 1.62, "below_conduction_band_eV": 0.0, "kind": "shallow donor"}], "formation_energy_with_fermi_level_at_valence_band_top_eV": {"+1": 0.99, "0": 2.61}, "formation_energy_with_fermi_level_in_mid_gap_eV": 1.8, "growth_for_these_energies": {"favours_the_defect": "most", "chemical_potentials_from_elements_at_0_K_eV": {"H": -0.71}, "in_equilibrium_with": ["H₂ gas at 1000 K and 1 bar"]}}, "structure": {"cell": {"a": 5.946}, "sites": [["Ti", "4a", 0, 0, 0], ["Fe", "4c", 0.25, 0.25, 0.25], ["Ir", "4d", 0.75, 0.75, 0.75], ["Al", "4b", 0.5, 0.5, 0.5]], "relaxed_in": "r²SCAN", "starting_structure": "a calculated one from the Open Quantum Materials Database"}, "ground_state": {"method": "r²SCAN", "program": "our DFT code", "energy_above_hull_meV_per_atom": 0, "magnetic_order": "none"}, "notes_on_the_results": {"notes": ["Charges from +1 to −1 were calculated, in a supercell of 64 atoms whose images lie 10.3 Å apart. There, at one mean-value k-point, away from Γ, VASP relaxed 13 defect structures with PBEsol, and then, with r²SCAN, the best at each charge that the defect held. A relaxation stops, often at its first step in the second functional, once it is predicted to gain under 4 meV more in the first or 8 meV in the second, and that gain is counted. One that runs out of steps may have up to 50 meV left. The size correction (after Kumagai and Oba) uses a static permittivity of 45.", "Aligned by the mean electrostatic potential, HSE06's valence-band top lies 0.45 eV below r²SCAN's, and its conduction-band bottom 0.57 eV above r²SCAN's, whose gap is 0.59 eV with the supercell's settings. These values leave out spin–orbit coupling, which narrows the ground state's gap by 0.02 eV. Unless it is said below, a deep level stays put while those edges move, so its depth changes by that edge's shift.", "The level (+1/0) is shallow: no deeper state of its electron was found by a search that began in PBEsol, and a hydrogen-like model with a calculated band mass of 0.55 free-electron masses binds it by under 0.01 eV.", "At a charge of +1, it has 1 Fe at 1.56 Å, 1 Ir at 1.70 Å and 1 Al at 1.89 Å."]}, "run_times": {"this_property": ["Our DFT code, r²SCAN single point (4 atoms, 6×6×6 k-mesh): 3 s on 4 vCPUs (AMD EPYC).", "Our DFT code, HSE06 single point with band energies (4 atoms, 7×7×7 k-mesh, bands at 1 k-point): 18 s on 16 vCPUs (Intel Xeon).", "Our DFT code, r²SCAN single point with band energies (4 atoms, 7×7×7 k-mesh, bands at 4 k-points): 3 s on 4 vCPUs (AMD EPYC).", "Our DFT code, r²SCAN DFPT Γ-point phonons, permittivity and Born charges with their ground state (4 atoms, 9×9×9 k-mesh, 14×14×14 k-mesh for the density and further k-points of its own for the field's response): 46 s on 4 vCPUs (AMD EPYC).", "pydefect, finite-size charge corrections, 12 runs: 1 to 3 s each on 4 vCPUs (AMD EPYC), summing to 22 s.", "Its runs, timed or not, include those on the perfect crystal, and any on an element, but not those behind its hull of competing phases."]}}